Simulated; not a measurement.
{"formula": "LiMg2AlS4", "space_group": "Pmn2_1", "property": "Bader charges", "method": {"name": "r²SCAN, with Bader's analysis of the density", "program": "our DFT code", "known_error": "In our tests on over 100 crystals, our DFT code's and VASP's mean charges of an element differed by 0.01 e in the median, and by about 0.3 e at most, in perchlorates, where our DFT code's match a calculation with all the electrons."}, "notes": ["A Bader charge is not an oxidation state: in a salt it's usually smaller, and in an alloy it also counts how the atoms share the space.", "Our own script averages the atoms' charges, and gives any maximum of the density on a bond between two like atoms of a non-metal or metalloid to those atoms.", "The remaining notes are on the crystal's structure and ground state.", "The gap in r²SCAN is typically 20 to 30% too narrow, by our tests."], "values": {"mean_charges_e": {"Li": 0.89, "Mg": 1.68, "Al": 2.36, "S": -1.65}, "mean_basin_volumes_Å3": {"Li": 3.7, "Mg": 6.3, "Al": 5.2, "S": 37.3}}, "structure": {"cell": {"a": 7.98, "b": 6.744, "c": 6.345}, "sites": [["Li", "2a", 0, 0.16, 0], ["Mg", "4b", 0.2475, 0.3267, 0.4965], ["Al", "2a", 0, 0.8269, 0.4952], ["S", "2a", 0, 0.143, 0.6131], ["S", "2a", 0, 0.8237, 0.1392], ["S", "4b", 0.2354, 0.6744, 0.6094]], "relaxed_in": "r²SCAN", "starting_structure": "a calculated one from the Alexandria database"}, "ground_state": {"method": "r²SCAN", "program": "our DFT code", "energy_above_hull_meV_per_atom": 11, "magnetic_order": "none"}, "run_times": {"this_property": ["Our DFT code, r²SCAN single point with Bader charges (16 atoms, 120 k-points): 22 s on 4 vCPUs (AMD EPYC)."]}}